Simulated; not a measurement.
{"formula": "SrV2O6", "space_group": "Pnma", "property": "surface energy and band edges", "of": {"face": "(1 0 0)", "termination": "O, with half a plane of V at 1.63 Å, 2 O at 1.94 Å, O at 2.70 Å, Sr at 2.95 Å and O at 3.52 Å beneath it as cut"}, "method": {"name": "r²SCAN on a slab", "program": "dft"}, "notes": ["The cut isn't flat, but goes round some atoms.", "The cut breaks 12.9 Sr–O (2.62 to 2.63 Å) bonds per nm², for the two new faces together.", "The slab is bare and stoichiometric. A learned potential (PET-OMat) chose its cut and starting positions, from which r²SCAN relaxed it, with its middle held.", "The remaining notes are on the crystal's structure and ground state.", "In our tests on thirteen oxides of pentavalent V, the gap in r²SCAN was from 13% narrower than the measured one to 30% wider, and more often wider."], "caution": "Some of these results are doubtful; see the notes after them.", "structure": {"cell": {"a": 9.689, "b": 3.646, "c": 12.715}, "sites": [["Sr", "4c", 0.1338, 0.25, 0.1175], ["V", "4c", 0.0025, 0.25, 0.6324], ["V", "4c", 0.2427, 0.25, 0.4067], ["O", "4c", 0.0336, 0.25, 0.404], ["O", "4c", 0.1711, 0.25, 0.608], ["O", "4c", 0.2817, 0.25, 0.2842], ["O", "4c", 0.3078, 0.25, 0.9307], ["O", "4c", 0.3927, 0.25, 0.4751], ["O", "4c", 0.4744, 0.25, 0.7401]], "relaxed_in": "r²SCAN", "starting_structure": "a measured one from the Crystallography Open Database", "slab": {"atoms": 108, "thickness_A": 29.1, "surface_cell": {"a": 3.65, "b": 12.72, "gamma": 90.0}}}, "values": {"surface_energy_J_per_m2": null, "ionisation_energy_eV": null, "electron_affinity_eV": null}, "ground_state": {"method": "r²SCAN", "program": "dft", "energy_above_hull_meV_per_atom": 0, "magnetic_order": "none"}, "notes_on_the_results": {"notes": ["More than 3.5 Å below the face, neighbouring atoms move 0.5 Å against each other as the slab relaxes, so it may no longer be a piece of this crystal. So its figures are unreliable, and none is given as a value."], "on_the_method": {"known_error": "None applies, since it gives no value."}}, "run_times": {"this_property": ["The learned potential PET-OMat, first guess at the structure, which DFT may not use (36 atoms): 9 s on 4 vCPUs (Intel Xeon).", "The learned potential PET-OMat, screening and relaxations of candidate slabs, 4 runs: from 2.4 min (at most 128 atoms, 1 face) to 16 min (at most 200 atoms, 5 faces) on 16 vCPUs, summing to 29 min.", "r²SCAN relaxation in a fixed cell, 6 runs (cell with vacuum): from 41 s (36 atoms, 10 k-points, 5 steps) to 34 min (180 atoms, 4 k-points, 9 steps) on 16 vCPUs, summing to 66 min.", "r²SCAN single point, 7 runs (cell with vacuum): from 15 s (36 atoms, 18 k-points) to 5.4 min (180 atoms, 6 k-points) on 16 vCPUs, summing to 12 min.", "r²SCAN single point, 4 runs (36 atoms): from 19 s to 36 s (both of those: 36 k-points) on 4 vCPUs (AMD EPYC), summing to 1.9 min.", "r²SCAN single point with band energies, 3 runs (cell with vacuum): from 71 s (72 atoms, 18 k-points, bands at 21 k-points) to 12 min (180 atoms, 6 k-points, bands at 12 k-points) on 16 vCPUs (AMD EPYC), summing to 17 min.", "r²SCAN single point with band energies, 2 runs (36 atoms, bands at 1 k-point): 22 s (12 k-points) and 54 s (24 k-points) on 4 vCPUs (AMD EPYC).", "HSE06 single point with band energies (36 atoms, 12 k-points, bands at 5 k-points): 1.9 min on 16 vCPUs (AMD EPYC).", "HSE06 single point (36 atoms, 8 k-points, cell with vacuum): 5.8 min on 16 vCPUs (AMD EPYC).", "HSE06 single point (108 atoms, 2 k-points, cell with vacuum): 24 min on 32 vCPUs (AMD EPYC).", "Together these used 48 vCPU-hours.", "These runs were for 3 cuts of its faces together."]}}